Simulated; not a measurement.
{"formula": "BiCrPaO6", "space_group": "P-31c", "property": "magnetic ground state among collinear orders", "method": {"name": "r²SCAN", "program": "dft", "known_error": "On insulators without a U in our tests, it told rightly whether a magnet has a net moment or is an antiferromagnet in 124 of 135, missed measured ordered moments by 0.4 μB on average, and gave an order to 9 of 22 that really have none. Its competing phases and elements may have used any of our builds. Put on one zero, their energies agreed within 0.13 meV per atom in nine of ten, but about one magnetic run in fifty ended in another state."}, "notes": ["The moments are spins alone, and a site's is that within a sphere whose radius is about 0.4 of its atom's shortest bond.", "The values with spin–orbit coupling rest on a further run, with no atom moved and the spins started along c. All the others leave it out.", "Few compounds of Pa have been made, so a missing competing phase is likelier than usual."], "caution": "Some of these results are doubtful; see the notes after them.", "structure": {"cell": {"a": 5.447, "c": 9.673}, "sites": [["Bi", "2b", 0, 0, 0], ["Cr", "2c", "1/3", "2/3", 0.25], ["Pa", "2d", "2/3", "1/3", 0.25], ["O", "12i", 0.0336, 0.3766, 0.1397]], "relaxed_in": "r²SCAN", "starting_structure": "a calculated one from the Alexandria database"}, "values": {"magnetic_order": "antiferromagnetic", "kind_of_order_is_decided_in_this_method": false, "net_moment_μB_per_formula_unit": 0.0, "site_moments_μB": {"Cr": [1.65, -1.65]}, "with_spin_orbit": {"sizes_of_spin_moments_μB": {"Cr": 1.65}}, "without_it_on_the_same_k_points": {"sizes_of_spin_moments_μB": {"Cr": 1.65}}, "list_of_orders_from_another_structure_or_filling": [{"order": "the ground state's order (spins opposed in none of the Cr–Cr pairs at 5.42 Å and all at 5.72 Å)", "energy_meV_per_magnetic_atom": -0.7}, {"order": "parallel spins", "energy_meV_per_magnetic_atom": 0}, {"order": "spins opposed in half of the Cr–Cr pairs at 5.42 Å and none at 5.72 Å", "energy_meV_per_magnetic_atom": 1.1}, {"order": "spins opposed in half of the Cr–Cr pairs at 5.42 Å and half at 5.72 Å", "energy_meV_per_magnetic_atom": 2.0}, {"order": "spins opposed in all of the Cr–Cr pairs at 5.42 Å and none at 5.72 Å", "energy_meV_per_magnetic_atom": 2.8}]}, "ground_state": {"method": "r²SCAN", "program": "dft", "energy_above_hull_meV_per_atom": 151}, "notes_on_the_results": {"notes": ["By their coarse meshes of k-points, the list's energies can be several meV off.", "The runs in the list of orders had another structure, spin state or filling of the orbitals than the ground state, so their energies don't measure the coupling of its spins.", "The magnetic order is undecided, since the lowest states are too close to rank with confidence. One of them has a net moment of 2.0 μB per formula unit, and the values are for another. Spins are parallel out to 5.45 Å, and opposed in all of the Cr–Cr pairs at 5.77 Å and in all at 7.93 Å. The spins form alternating (001) layers, 4.8 Å apart.", "This is the lowest state found from 20 collinear starts. The list's distances and energies, per Cr, are from rougher runs with fewer k-points, on one structure close to the final one. With the two compared states relaxed and with the full k-points, this state lies 0.7 meV per Cr below parallel spins. The gap depends on the order: in r²SCAN and on the same k-points, another state, with a net moment of 2.0 μB per formula unit, has a gap that is 0.36 eV narrower. The list leaves out further states, from +3.8 up.", "Parallel spins gain 48 meV per Cr on leaving the crystal's symmetry, under which the electrons share a degenerate level's orbitals equally. That comes from filling some of those orbitals rather than others, together with the distortion, and mostly from the filling if the atoms hardly move. The comparison of the orders allows for it.", "A distortion to a lower symmetry strains the crystal by up to 1.4% and shifts atoms by up to 0.03 Å, which is averaged out in the structure that is given. Before that averaging, Cr has 6 O (2 at 1.88, 2 at 1.93 and 2 at 1.98 Å).", "Without a U, the gap in r²SCAN of a compound with moments on an open d shell can be several times too narrow."]}}